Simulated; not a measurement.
{"formula": "LiLa2AsO6", "space_group": "C2/m", "property": "relaxed structure and formation energy", "method": {"name": "r²SCAN", "program": "dft", "known_error": "On oxides and halides in our tests, it missed measured formation enthalpies by 0.07 eV per atom and volumes by 1% on average. Its competing phases and elements may have used any of our builds. Put on one zero, their energies agreed within 0.13 meV per atom in nine of ten, but about one magnetic run in fifty ended in another state."}, "notes": ["The hull is built from a list of measured and predicted phases of these elements, in the same method. Most of those were relaxed by a learned potential and then loosely by DFT, which in a few left the potential's cell as it was.", "A label such as O1 counts that element's sites, in the structure's order.", "The gap in r²SCAN is typically 20 to 30% too narrow, by our tests."], "structure": {"cell": {"a": 9.417, "b": 5.419, "c": 5.487, "beta": 125.41}, "sites": [["Li", "2a", 0, 0, 0], ["La", "4i", 0.2501, 0, 0.7477], ["As", "2d", 0, 0.5, 0.5], ["O", "4i", 0.2648, 0, 0.2065], ["O", "8j", 0.0307, 0.2623, 0.2972]], "relaxed_in": "r²SCAN", "before_relaxation": {"source": "a calculated one from the Alexandria database", "space_group": "P2_1/c", "cell": {"a": 5.544, "b": 5.503, "c": 9.539, "beta": 125.19}, "sites": [["Li", "2a", 0, 0, 0], ["La", "4e", 0.2548, 0.0238, 0.7497], ["As", "2d", 0.5, 0, 0.5], ["O", "4e", 0.1966, 0.0098, 0.2658], ["O", "4e", 0.2796, 0.7123, 0.0365], ["O", "4e", 0.3292, 0.2386, 0.0377]]}}, "values": {"formation_energy_eV_per_atom": -2.848, "energy_above_hull_meV_per_atom": 2, "cohesive_energy_eV_per_atom": 5.78, "band_gap_eV": 4.38, "gap_is_direct": false, "least_direct_gap_eV": 4.63, "density_g_per_cm3": 6.63, "volume_Å3_per_atom": 11.41, "magnetic_order": "none", "dimensions_of_bonding": 3, "is_polar": false, "nearest_neighbours_Å": {"As–O": 1.83, "Li–O": 2.05, "La–O": 2.44}, "neighbours": {"Li": "6 O (4 at 2.05 and 2 at 2.06 Å) [LiO₆ octahedron]", "La": "11 O at 2.44 to 2.92 Å [1 more O at 3.05 Å]", "As": "6 O at 1.83 Å [AsO₆ octahedron]", "O1": "1 As at 1.83 Å, 1 Li at 2.06 Å and 3 La (1 at 2.44 and 2 at 2.73 Å)", "O2": "1 As at 1.83 Å, 1 Li at 2.05 Å and 4 La (2 at 2.55 to 2.56 and 2 at 2.88 to 2.92 Å)"}, "shortest_distances_of_other_pairs_Å": {"Li–La": 3.32, "La–La": 3.84}, "lowest_mixture_of_other_formulas": [{"formula": "La3O3(AsO4)", "space_group": "C2/m", "share_of_atoms": 0.733, "formation_energy_eV_per_atom": -3.129, "structure_is_by_analogy": true}, {"formula": "Li3AsO4", "space_group": "Pmn2_1", "share_of_atoms": 0.267, "formation_energy_eV_per_atom": -2.087, "structure_is_from": "the Materials Project"}], "energy_above_that_mixture_meV_per_atom": 2}, "notes_on_the_results": {"notes": ["DFT reaches this structure both by itself and after a learned potential has taken the relaxation's first steps. No distortion of lower symmetry was looked for, except any that an order of spins or orbitals brings, so the crystal may be unstable against one.", "The crystal's relaxation began in space group P2_1/c with 20 atoms in the primitive cell, and ended within 0.03 Å of the higher symmetry of space group C2/m.", "Through its 6 O, Li shares faces with 6 La, edges with 2 La, and corners with 6 As. Through its 11 O, La shares faces with 3 Li, 4 La and 3 As, edges with 1 Li, 2 La and 1 As, and corners with 10 La. Through its 6 O, As shares faces with 6 La, edges with 2 La, and corners with 6 Li.", "The formation energy is relative to bcc Li, double hcp La, black As (not its usual form) and O₂ molecules.", "Another structure of this formula, one from our own calculations in space group R-3, is level with the crystal, and has nearly the same volume.", "No moments survive from a start with parallel spins.", "The band gap is indirect, from the zone-boundary point k = (0, 0, 0.5) to Γ. The least direct gap lies at a point near k = (0.08, 0, −0.04). Here k is in the reciprocal axes of the conventional cell."]}, "run_times": {"relaxation_and_ground_state": ["The learned potential PET-MAD, first guess at the structure, which DFT may not use (20 atoms): 11 s on 4 vCPUs (AMD EPYC).", "r²SCAN single point, 4 runs: from 8 s (10 atoms, 72 k-points, spin-polarised) to 26 s (20 atoms, 36 k-points, spin-polarised) on 4 vCPUs (Intel Xeon), summing to 72 s.", "r²SCAN relaxation, 2 runs (20 atoms): 11 s (36 k-points, 7 steps) and 15 s (200 k-points, 2 steps) on 16 vCPUs (Intel Xeon).", "r²SCAN relaxation, 2 runs: 10 s (10 atoms, 72 k-points, 2 steps) and 15 s (20 atoms, 24 k-points, 5 steps) on 4 vCPUs (Intel Xeon).", "r²SCAN single point with band energies, 3 runs (10 atoms, 72 k-points): from 8 s (bands at 10 k-points) to 15 s (bands at 151 k-points) on 4 vCPUs (Intel Xeon), summing to 31 s.", "Together these used 16 vCPU-minutes."]}}